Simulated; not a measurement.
{"formula": "BaS4O13", "space_group": "C2/c", "property": "large polarons", "method": {"name": "r²SCAN, by Fröhlich's model and Feynman's solution of it, from the band masses, the Born charges and the vibrations at Γ", "program": "dft", "known_error": "In our tests on six simple semiconductors and halides, the electrons' coupling lay within 20% of the value that follows from measurements in five (listed by Devreese, arXiv:cond-mat/0004497) and was half of it in CuCl (whose measured phonon we took from memory), and holes, edges of d or f bands and compounds of Pb, Bi or Po weren't tested."}, "notes": ["Masses are in electron masses, at the polar phonons' energy from each band edge, and α is the Fröhlich coupling. The model leaves out short-range forces, which can trap a carrier whatever its α.", "Here k is in the reciprocal vectors of the cell that is given.", "The remaining notes are on the crystal's structure and ground state.", "The gap in r²SCAN is typically 20 to 30% too narrow, by our tests."], "caution": "Some of these results are doubtful; see the notes after them.", "values": {"electron_frohlich_coupling": 4.49, "electron_polaron_binding_meV": 207, "electron_polaron_mass_m_e": 2.6, "hole_frohlich_coupling": 22.1, "hole_polaron_binding_meV": null, "hole_polaron_mass_m_e": null, "mean_longitudinal_polar_phonon_meV": 44}, "structure": {"cell": {"a": 9.312, "b": 11.847, "c": 9.63, "beta": 98.3}, "sites": [["Ba", "4e", 0, 0.1968, 0.25], ["S", "8f", 0.0964, 0.3274, 0.8821], ["S", "8f", 0.243, 0.0446, 0.5755], ["O", "4e", 0, 0.6092, 0.25], ["O", "8f", 0.0024, 0.2603, 0.9527], ["O", "8f", 0.1292, 0.0152, 0.1293], ["O", "8f", 0.1399, 0.4313, 0.9713], ["O", "8f", 0.157, 0.3938, 0.3257], ["O", "8f", 0.2097, 0.0919, 0.4377], ["O", "8f", 0.2152, 0.2743, 0.8302]], "relaxed_in": "r²SCAN", "starting_structure": "a calculated one from the Materials Project"}, "ground_state": {"method": "r²SCAN", "program": "dft", "energy_above_hull_meV_per_atom": 0, "magnetic_order": "none"}, "notes_on_the_results": {"notes": ["ε∞ is 2.43 and ε₀ is 6.38, and 1/ε∞ − 1/ε₀, as a mean over directions, is 0.253. The longitudinal polar modes that screen most lie between 16 and 168 meV. One mean stands for them only roughly.", "Electrons, at Γ: the conductivity mass is 0.82, and α uses ⟨√m⟩² = 0.83. Summed over the polar modes, α is 4.49, and with a mean phonon of 43 meV the length √(ħ/2mω) is 10.3 Å. The polaron is bound by 207 meV, and its mass is 2.6.", "Holes, at a point near k = (0.44, 0, −0.04): the conductivity mass is 14, and α uses ⟨√m⟩² = 20. Summed over the polar modes, α is 22.14, and with a mean phonon of 44 meV the length √(ħ/2mω) is 2.1 Å. The polaron is bound by 2420 meV, and its mass is 250000. With the band's anisotropy, the coupling is taken to add to the polaron's mass as α = 31.10 would in a round band. By direction and band, the masses run from about 5.6 to 88 or more, so one mass stands for them only roughly. The polaron's binding and mass count as no value, since so strongly coupled a carrier may well trap itself and hop, which a large polaron's model doesn't describe."]}, "run_times": {"this_property": ["r²SCAN DFPT Γ-point phonons, permittivity and Born charges with their ground state (36 atoms, 18 k-points, further k-points of its own for the field's response): 80 s on 16 vCPUs (AMD EPYC).", "r²SCAN single point with band energies, 2 runs (36 atoms, 18 k-points): 34 s (bands at 196 k-points) and 35 s (bands at 105 k-points) on 16 vCPUs (AMD EPYC).", "Together these used 40 vCPU-minutes."]}}